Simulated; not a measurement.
{"formula": "TiTa", "space_group": "P2_1/m", "property": "electric field gradients and quadrupole couplings", "method": {"name": "r²SCAN", "program": "dft", "known_error": "In our tests on 74 crystals, none a known magnet or with a U, 83 quadrupole couplings lay typically 10% from the measured ones, but small ones can be far off, and in four salts with nearly degenerate d orbitals Fe's Mössbauer splittings were mostly 1.6 to 3 times too large."}, "notes": ["The gradients are for atoms at rest. Vzz is the tensor's principal value of largest size. A coupling is the size of eQVzz/h, for the isotope's tabulated quadrupole moment Q (Stone, IAEA, INDC(NDS)-0833, 2021). A site's number counts its element's sites in the structure's order.", "Spin–orbit coupling is left out, which can move the gradients at and beside Ta. In our tests it moved some heavy elements' by next to nothing, and Bi's in Bi₂Se₃ by over half.", "The gradients are those of the magnetic state, whose order, uneven filling of the orbitals or slight distortion can give a site a gradient or an asymmetry that the structure's symmetry forbids. Where it makes a site's atoms differ, the largest is given. An NQR line leaves out the hyperfine field of that order, which would split it."], "caution": "Some of these results are doubtful; see the notes after them.", "structure": {"cell": {"a": 5.722, "b": 4.613, "c": 8.012, "beta": 91.32}, "sites": [["Ti", "2e", 0.0132, 0.25, 0.0861], ["Ti", "2e", 0.5149, 0.25, 0.088], ["Ti", "2e", 0.7542, 0.25, 0.7516], ["Ta", "2e", 0.2538, 0.25, 0.7588], ["Ta", "2e", 0.4196, 0.25, 0.4225], ["Ta", "2e", 0.9197, 0.25, 0.4176]], "relaxed_in": "r²SCAN", "starting_structure": "a calculated one from the Open Quantum Materials Database"}, "values": {"sites": {"Ti1": {"Vzz_1e21_V_per_m2": -1.62, "asymmetry": 0.9, "Vzz_axis": "towards a neighbouring Ta", "isotope": "49Ti", "quadrupole_coupling_size_MHz": 9.65, "highest_NQR_line_MHz": 1.89}, "Ti2": {"Vzz_1e21_V_per_m2": -0.93, "asymmetry": 0.82, "Vzz_axis": "towards a neighbouring Ta", "isotope": "49Ti", "quadrupole_coupling_size_MHz": 5.53, "highest_NQR_line_MHz": 1.1}, "Ti3": {"Vzz_1e21_V_per_m2": -1.74, "asymmetry": 0.09, "Vzz_axis": "along a (towards a neighbouring Ta)", "isotope": "49Ti", "quadrupole_coupling_size_MHz": 10.4, "highest_NQR_line_MHz": 2.23}, "Ta1": {"Vzz_1e21_V_per_m2": -3.18, "asymmetry": 0.98, "isotope": "181Ta", "quadrupole_coupling_size_MHz": 244, "highest_NQR_line_MHz": 46.8}, "Ta2": {"Vzz_1e21_V_per_m2": -7.98, "asymmetry": 0.64, "isotope": "181Ta", "quadrupole_coupling_size_MHz": 612, "highest_NQR_line_MHz": 125}, "Ta3": {"Vzz_1e21_V_per_m2": 11.3, "asymmetry": 0.46, "isotope": "181Ta", "quadrupole_coupling_size_MHz": 868, "highest_NQR_line_MHz": 182}}}, "ground_state": {"method": "r²SCAN", "program": "dft", "energy_above_hull_meV_per_atom": 58, "magnetic_order": "ferrimagnetic", "kind_of_order_is_decided_in_this_method": false}, "notes_on_the_results": {"notes": ["At Ta1, Ta2 and Ta3, a coarser mesh of k-points may change the gradient by up to a quarter, or by 0.04 × 10²¹ V/m² where it is small.", "Where the asymmetry is near 1, Vzz's sign and axis say little.", "The remaining notes are on the crystal's structure and ground state.", "DFT often gives a metal weak moments that the real one lacks, so this one's may not be real."]}, "run_times": {"this_property": ["r²SCAN single point with electric field gradients, 2 runs (12 atoms, spin-polarised): 76 s (420 k-points) and 2.2 min (864 k-points) on 16 vCPUs (AMD EPYC)."]}}